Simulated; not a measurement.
{"material": "LaAlO₃/YAlO₃ on LaAlO₃(001)", "family": "junctions of perovskite oxides", "design": {"substrate": "LaAlO3", "face": "001", "first": "LaAlO3", "second": "YAlO3"}, "junction": "LaAlO₃/YAlO₃ on LaAlO₃(001)", "structure": "perovskite", "substrate": "LaAlO₃", "face": "(001)", "method": {"program": "dft", "version": "0.2.0 for most permittivities and relaxations of superlattices", "settings": "PAW at 520 eV. Each layer is relaxed in r²SCAN as a strained bulk crystal. Its band edges are those of a dielectric-dependent hybrid, which is PBE0 with its share of exact exchange set once to the inverse of the layer's electronic permittivity in r²SCAN. r²SCAN adds the shifts from a finer k-mesh and from spin–orbit coupling. The potentials at the atoms of an r²SCAN superlattice line up the two layers, whose middles are held while the interfaces relax, and the barriers are the mean of its two interfaces'."}, "check_against_measurements": {"summary": "The barrier for holes was compared with five measured junctions (Schafranek et al., 2011; Treske et al., 2015; Baniecki et al., 2017; Kim et al., 2019; Hoffmann et al., 2026), which are too few for a verdict. Two of the five are photoemission values that their authors think 0.3 and 0.4 eV too small, and two more junctions were left out since laboratories disagree. Its mean error was 0.58 eV in a value, more than the measured values' mean size of 0.34 eV, and 0.43 eV in a change between two junctions, which beats predicting no change (0.73 eV) only through one of the five. Two barriers calculated as 1.1 eV were measured as 0.16 and 0.30 eV, and one calculated as −0.54 eV as 0.15 eV. HSE06, which hadn't been chosen beforehand, did better on the same five, with 0.37 eV in a value and 0.16 eV in a change. The barrier for electrons did worse than predicting no change, with a mean error of 1.2 eV on six junctions, whose values were derived from valence offsets and gaps, or from tunnelling fits that their authors call underestimates (Kim et al., 2017 and 2019; Cho et al., 2021). Alloys and the gaps are unchecked.", "properties": {"barrier for holes": {"bar": "missed, with too few cases, an error in a change of 0.43 eV, against a bar of 0.35 and 0.73 for predicting no change, and an error in a value of 0.58 eV, against a bar of 0.17", "least_change_taken_as_resolved": "0.75 eV"}}, "failed": {"barrier for electrons": "an error in a change of 0.83 eV, against a bar of 0.13 and 0.27 for predicting no change"}}, "warnings": "An alloy is one small ordered cell, the interfaces are undoped, and the atoms don't vibrate. Whether a layer could be grown, or would relax its strain, separate or take another structure, is untested. Each bulk layer keeps a centre of inversion, so a ferroelectric is calculated unpolarised. The superlattice's free planes can polarise. In five junctions with a titanate, barring their moves in the plane changed the r²SCAN line-up by up to 0.05 eV. Relaxed in the DFT code's r²SCAN, eleven alloys' lattice constants lay from 0.1% below to 0.8% above the interpolated ones, so an alloy's strains can be out by that much. Two B cations in equal amounts are in rock-salt order, whose gap may be far from a random alloy's. The layers share an AO plane at one interface and a BO₂ plane at the other, and the barriers are the mean of the two. Those planes leave no charge even where the cations' valences differ, so any electron gas is left out.", "definitions": "The barrier for electrons is the second layer's conduction edge less the first's, and that for holes is the first's valence edge less the second's. Of the four methods, the last is the result, and the only one that the check against measurements speaks of. The substrate only sets the lattice in the plane. Strain is positive under tension, against a lattice that in an alloy is interpolated linearly between calculated ones.", "barriers_from_the_first_layer_into_the_second_eV": {"r²SCAN": {"electrons": 1.691, "holes": 0.02}, "HSE06": {"electrons": 1.838, "holes": 0.06}, "dielectric-dependent hybrid": {"electrons": 1.95, "holes": 0.26}, "that hybrid with spin–orbit coupling": {"electrons": 1.946, "holes": 0.252}}, "calculated_alignment": "straddling (type I)", "layers": [{"material": "LaAlO₃", "is_an_ordered_model_of_an_alloy": false, "strains_along_the_cell_vectors_in_the_plane_percent": [0.0, 0.0], "principal_strains_in_the_plane_percent": [-0.0, -0.0], "strain_along_the_growth_percent": -0.12, "mean_bonds_A": {"Al–O": 1.902}, "mean_B_O_B_angles_degrees": {"in the plane": 171.7, "across the plane": 168.6}, "electronic_permittivity_r2scan": 4.4, "share_of_exact_exchange": 0.227, "orbitals_of_the_edges_r2scan": {"valence": {"O 2p": 0.941, "La 5d": 0.051}, "conduction": {"O 2s": 0.064, "O 2p": 0.017, "La 5d": 0.891, "La 4f": 0.027}}, "gap_eV": {"r²SCAN": 4.238, "HSE06": 5.136, "dielectric-dependent hybrid": 5.679, "that hybrid with spin–orbit coupling": 5.68}, "structure_before_relaxing_A": {"symbols": ["O", "O", "O", "O", "O", "O", "O", "O", "O", "O", "O", "O", "Al", "Al", "Al", "Al", "La", "La", "La", "La"], "cell": [[5.363, 0.0, 0.0], [0.0, 5.363, 0.0], [0.0, 0.0, 7.584]], "positions": [[1.206675, 1.474825, -0.189611], [3.888175, 1.206675, 0.189611], [1.474825, 4.156325, -0.189611], [4.156325, 3.888175, 0.189611], [0.268135, 0.0, 1.896], [2.413365, 2.6815, 1.896], [1.206675, 1.474825, 3.981611], [3.888175, 1.206675, 3.602389], [1.474825, 4.156325, 3.981611], [4.156325, 3.888175, 3.602389], [-0.268135, 0.0, 5.688], [2.949635, 2.6815, 5.688], [0.0, 0.0, 0.0], [2.6815, 2.6815, 0.0], [0.0, 0.0, 3.792], [2.6815, 2.6815, 3.792], [2.6815, 0.0, 1.896], [0.0, 2.6815, 1.896], [2.6815, 0.0, 5.688], [0.0, 2.6815, 5.688]]}, "structure_after_relaxing_A": {"symbols": ["O", "O", "O", "O", "O", "O", "O", "O", "O", "O", "O", "O", "Al", "Al", "Al", "Al", "La", "La", "La", "La"], "cell": [[5.363, 0.0, 0.0], [0.0, 5.363, 0.0], [0.0, 0.0, 7.57505]], "positions": [[1.338779, 1.342792, 7.438268], [4.020279, 1.338708, 0.136782], [1.342721, 4.024292, 7.438268], [4.024221, 4.020208, 0.136782], [0.189403, 0.000193, 1.893763], [2.492097, 2.681693, 1.893763], [1.338779, 1.342792, 3.924307], [4.020279, 1.338708, 3.650743], [1.342721, 4.024292, 3.924307], [4.024221, 4.020208, 3.650743], [5.173597, -0.000193, 5.681288], [2.870903, 2.681307, 5.681288], [0.0, -0.0, 0.0], [2.6815, 2.6815, 0.0], [0.0, -0.0, 3.787525], [2.6815, 2.6815, 3.787525], [2.685952, -0.001027, 1.893763], [-0.004452, 2.680473, 1.893763], [2.677048, 0.001027, 5.681288], [0.004452, 2.682527, 5.681288]]}}, {"material": "YAlO₃", "is_an_ordered_model_of_an_alloy": false, "strains_along_the_cell_vectors_in_the_plane_percent": [2.35, 2.35], "principal_strains_in_the_plane_percent": [2.35, 2.35], "strain_along_the_growth_percent": -2.01, "mean_bonds_A": {"Al–O": 1.927}, "mean_B_O_B_angles_degrees": {"in the plane": 152.7, "across the plane": 150.4}, "electronic_permittivity_r2scan": 3.86, "share_of_exact_exchange": 0.259, "orbitals_of_the_edges_r2scan": {"valence": {"O 2p": 0.988, "Y 4p": 0.006}, "conduction": {"O 2s": 0.048, "O 2p": 0.087, "Y 5s": 0.022, "Y 4d": 0.837}}, "gap_eV": {"r²SCAN": 5.949, "HSE06": 7.034, "dielectric-dependent hybrid": 7.889, "that hybrid with spin–orbit coupling": 7.878}, "structure_before_relaxing_A": {"symbols": ["O", "O", "O", "O", "O", "O", "O", "O", "O", "O", "O", "O", "Al", "Al", "Al", "Al", "Y", "Y", "Y", "Y"], "cell": [[5.363, 0.0, 0.0], [0.0, 5.363, 0.0], [0.0, 0.0, 7.308545]], "positions": [[1.206675, 1.474825, -0.182701], [3.888175, 1.206675, 0.182701], [1.474825, 4.156325, -0.182701], [4.156325, 3.888175, 0.182701], [0.268169, 0.0, 1.827136], [2.413331, 2.6815, 1.827136], [1.206675, 1.474825, 3.836973], [3.888175, 1.206675, 3.471572], [1.474825, 4.156325, 3.836973], [4.156325, 3.888175, 3.471572], [-0.268169, 0.0, 5.481409], [2.949669, 2.6815, 5.481409], [0.0, 0.0, 0.0], [2.6815, 2.6815, 0.0], [0.0, 0.0, 3.654272], [2.6815, 2.6815, 3.654272], [2.6815, 0.0, 1.827136], [0.0, 2.6815, 1.827136], [2.6815, 0.0, 5.481409], [0.0, 2.6815, 5.481409]]}, "structure_after_relaxing_A": {"symbols": ["O", "O", "O", "O", "O", "O", "O", "O", "O", "O", "O", "O", "Al", "Al", "Al", "Al", "Y", "Y", "Y", "Y"], "cell": [[5.363, 0.0, 0.0], [0.0, 5.363, 0.0], [0.0, 0.0, 7.262181]], "positions": [[1.113068, 1.572877, 6.936541], [3.794568, 1.108623, 0.32564], [1.568432, 4.254377, 6.936541], [4.249932, 3.790123, 0.32564], [0.462315, 0.127928, 1.815545], [2.219185, 2.809428, 1.815545], [1.113068, 1.572877, 3.95673], [3.794568, 1.108623, 3.305451], [1.568432, 4.254377, 3.95673], [4.249932, 3.790123, 3.305451], [4.900685, -0.127928, 5.446636], [3.143815, 2.553572, 5.446636], [0.0, 0.0, 0.0], [2.6815, 2.6815, 0.0], [0.0, 0.0, 3.63109], [2.6815, 2.6815, 3.63109], [2.722944, -0.272911, 1.815545], [-0.041444, 2.408589, 1.815545], [2.640056, 0.272911, 5.446636], [0.041444, 2.954411, 5.446636]]}}], "superlattice": {"thicknesses_A": {"LaAlO₃": 20.8, "YAlO₃": 23.6}, "atoms_held": [1, 3, 6, 8, 11, 14, 17, 20, 23, 26, 29, 31, 34, 36, 39, 42, 45, 48, 51, 53, 56, 59, 63, 66, 70, 73, 76, 79, 82, 85, 89, 92, 95, 98, 102, 105, 108, 111, 115, 118], "structure_before_relaxing_A": {"symbols": ["O", "O", "O", "O", "O", "O", "O", "O", "O", "O", "O", "O", "O", "O", "O", "O", "O", "O", "O", "O", "O", "O", "O", "O", "O", "O", "O", "O", "O", "O", "O", "O", "O", "Al", "Al", "Al", "Al", "Al", "Al", "Al", "Al", "Al", "Al", "Al", "La", "La", "La", "La", "La", "La", "La", "La", "La", "La", "La", "O", "O", "O", "O", "O", "O", "O", "O", "O", "O", "O", "O", "O", "O", "O", "O", "O", "O", "O", "O", "O", "O", "O", "O", "O", "O", "O", "O", "O", "O", "O", "O", "O", "O", "O", "O", "O", "O", "O", "Al", "Al", "Al", "Al", "Al", "Al", "Al", "Al", "Al", "Al", "Al", "Al", "Al", "Y", "Y", "Y", "Y", "Y", "Y", "Y", "Y", "Y", "Y", "Y", "Y", "Y"], "cell": [[5.363, 0.0, 0.0], [0.0, 5.363, 0.0], [0.0, 0.0, 44.433476]], "positions": [[1.338779, 1.342792, 44.296694], [1.338779, 1.342792, 7.438268], [1.338779, 1.342792, 15.013318], [4.020279, 1.338708, 7.711832], [4.020279, 1.338708, 15.286882], [1.342721, 4.024292, 44.296694], [1.342721, 4.024292, 7.438268], [1.342721, 4.024292, 15.013318], [4.024221, 4.020208, 7.711832], [4.024221, 4.020208, 15.286882], [0.189403, 0.000193, 1.893763], [0.189403, 0.000193, 9.468813], [0.189403, 0.000193, 17.043863], [2.492097, 2.681693, 1.893763], [2.492097, 2.681693, 9.468813], [2.492097, 2.681693, 17.043863], [1.338779, 1.342792, 3.924307], [1.338779, 1.342792, 11.499357], [1.338779, 1.342792, 19.074407], [4.020279, 1.338708, 3.650743], [4.020279, 1.338708, 11.225793], [4.020279, 1.338708, 18.800843], [1.342721, 4.024292, 3.924307], [1.342721, 4.024292, 11.499357], [1.342721, 4.024292, 19.074407], [4.024221, 4.020208, 3.650743], [4.024221, 4.020208, 11.225793], [4.024221, 4.020208, 18.800843], [5.173597, 5.362807, 5.681288], [5.173597, 5.362807, 13.256338], [2.870903, 2.681307, 5.681288], [2.870903, 2.681307, 13.256338], [2.870903, 2.681307, 20.831388], [0.0, 0.0, -0.0], [0.0, 0.0, 7.57505], [0.0, 0.0, 15.1501], [2.6815, 2.6815, 7.57505], [2.6815, 2.6815, 15.1501], [0.0, 0.0, 3.787525], [0.0, 0.0, 11.362575], [0.0, 0.0, 18.937625], [2.6815, 2.6815, 3.787525], [2.6815, 2.6815, 11.362575], [2.6815, 2.6815, 18.937625], [2.685952, 5.361973, 1.893763], [2.685952, 5.361973, 9.468813], [2.685952, 5.361973, 17.043863], [5.358548, 2.680473, 1.893763], [5.358548, 2.680473, 9.468813], [5.358548, 2.680473, 17.043863], [2.677048, 0.001027, 5.681288], [2.677048, 0.001027, 13.256338], [0.004452, 2.682527, 5.681288], [0.004452, 2.682527, 13.256338], [0.004452, 2.682527, 20.831388], [1.113068, 1.572877, 22.321293], [1.113068, 1.572877, 29.583474], [1.113068, 1.572877, 36.845655], [3.794568, 1.108623, 22.972573], [3.794568, 1.108623, 30.234754], [3.794568, 1.108623, 37.496935], [3.794568, 1.108623, 0.32564], [1.568432, 4.254377, 22.321293], [1.568432, 4.254377, 29.583474], [1.568432, 4.254377, 36.845655], [4.249932, 3.790123, 22.972573], [4.249932, 3.790123, 30.234754], [4.249932, 3.790123, 37.496935], [4.249932, 3.790123, 0.32564], [0.462315, 0.127928, 24.462478], [0.462315, 0.127928, 31.724659], [0.462315, 0.127928, 38.98684], [2.219185, 2.809428, 24.462478], [2.219185, 2.809428, 31.724659], [2.219185, 2.809428, 38.98684], [1.113068, 1.572877, 26.603663], [1.113068, 1.572877, 33.865844], [1.113068, 1.572877, 41.128025], [3.794568, 1.108623, 25.952384], [3.794568, 1.108623, 33.214565], [3.794568, 1.108623, 40.476746], [1.568432, 4.254377, 26.603663], [1.568432, 4.254377, 33.865844], [1.568432, 4.254377, 41.128025], [4.249932, 3.790123, 25.952384], [4.249932, 3.790123, 33.214565], [4.249932, 3.790123, 40.476746], [4.900685, 5.235072, 20.831388], [4.900685, 5.235072, 28.093569], [4.900685, 5.235072, 35.35575], [4.900685, 5.235072, 42.617931], [3.143815, 2.553572, 28.093569], [3.143815, 2.553572, 35.35575], [3.143815, 2.553572, 42.617931], [0.0, 0.0, 22.646933], [0.0, 0.0, 29.909114], [0.0, 0.0, 37.171295], [2.6815, 2.6815, 22.646933], [2.6815, 2.6815, 29.909114], [2.6815, 2.6815, 37.171295], [2.6815, 2.6815, 0.0], [0.0, 0.0, 26.278023], [0.0, 0.0, 33.540204], [0.0, 0.0, 40.802385], [2.6815, 2.6815, 26.278023], [2.6815, 2.6815, 33.540204], [2.6815, 2.6815, 40.802385], [2.722944, 5.090089, 24.462478], [2.722944, 5.090089, 31.724659], [2.722944, 5.090089, 38.98684], [5.321556, 2.408589, 24.462478], [5.321556, 2.408589, 31.724659], [5.321556, 2.408589, 38.98684], [2.640056, 0.272911, 20.831388], [2.640056, 0.272911, 28.093569], [2.640056, 0.272911, 35.35575], [2.640056, 0.272911, 42.617931], [0.041444, 2.954411, 28.093569], [0.041444, 2.954411, 35.35575], [0.041444, 2.954411, 42.617931]]}, "structure_after_relaxing_A": {"symbols": ["O", "O", "O", "O", "O", "O", "O", "O", "O", "O", "O", "O", "O", "O", "O", "O", "O", "O", "O", "O", "O", "O", "O", "O", "O", "O", "O", "O", "O", "O", "O", "O", "O", "Al", "Al", "Al", "Al", "Al", "Al", "Al", "Al", "Al", "Al", "Al", "La", "La", "La", "La", "La", "La", "La", "La", "La", "La", "La", "O", "O", "O", "O", "O", "O", "O", "O", "O", "O", "O", "O", "O", "O", "O", "O", "O", "O", "O", "O", "O", "O", "O", "O", "O", "O", "O", "O", "O", "O", "O", "O", "O", "O", "O", "O", "O", "O", "O", "Al", "Al", "Al", "Al", "Al", "Al", "Al", "Al", "Al", "Al", "Al", "Al", "Al", "Y", "Y", "Y", "Y", "Y", "Y", "Y", "Y", "Y", "Y", "Y", "Y", "Y"], "cell": [[5.363, 0.0, 0.0], [0.0, 5.363, 0.0], [0.0, 0.0, 44.433476]], "positions": [[1.174293, 1.531548, 44.160221], [1.338779, 1.342792, 7.438268], [1.35546, 1.328943, 15.004533], [4.020279, 1.338708, 7.711832], [4.036083, 1.357384, 15.300685], [1.50714, 4.213038, 44.160266], [1.342721, 4.024292, 7.438268], [1.324476, 4.007692, 14.994215], [4.024221, 4.020208, 7.711832], [4.009811, 4.03651, 15.293211], [0.24099, 0.023145, 1.876805], [0.189403, 0.000193, 9.468813], [0.231854, -0.000329, 17.048826], [2.440509, 2.704535, 1.876846], [2.492097, 2.681693, 9.468813], [2.448816, 2.708325, 17.052371], [1.37305, 1.30567, 3.942606], [1.338779, 1.342792, 11.499357], [1.308138, 1.39559, 19.129245], [4.045213, 1.360198, 3.641504], [4.020279, 1.338708, 11.225793], [3.971443, 1.291117, 18.736075], [1.308498, 3.987197, 3.942622], [1.342721, 4.024292, 11.499357], [1.458618, 4.147738, 19.179922], [3.999346, 4.041672, 3.641453], [4.024221, 4.020208, 11.225793], [4.103581, 3.963595, 18.737046], [5.166029, 5.362684, 5.680947], [5.173597, 5.362807, 13.256338], [2.878493, 2.681206, 5.680942], [2.870903, 2.681307, 13.256338], [2.976472, 2.561095, 20.809963], [-0.028203, 0.041406, -0.01723], [0.0, 0.0, 7.57505], [0.007494, -0.001467, 15.150947], [2.6815, 2.6815, 7.57505], [2.674364, 2.685783, 15.150135], [0.00715, -0.004372, 3.787523], [0.0, 0.0, 11.362575], [-0.007057, 0.01829, 18.94668], [2.674387, 2.677092, 3.78751], [2.6815, 2.6815, 11.362575], [2.704725, 2.712095, 18.943371], [2.688899, 5.334276, 1.910373], [2.685952, 5.361973, 9.468813], [2.691574, 5.358947, 17.05312], [5.355598, 2.652804, 1.910369], [5.358548, 2.680473, 9.468813], [5.352877, 2.671329, 17.018252], [2.678136, -0.003833, 5.686453], [2.677048, 0.001027, 13.256338], [0.003392, 2.677678, 5.686447], [0.004452, 2.682527, 13.256338], [0.022216, 2.781665, 20.780005], [1.188336, 1.502365, 22.408741], [1.113068, 1.572877, 29.583474], [1.114163, 1.574222, 36.842643], [3.845878, 1.140263, 22.947664], [3.794568, 1.108623, 30.234754], [3.795852, 1.112755, 37.495733], [3.852338, 1.18627, 0.215584], [1.593413, 4.257724, 22.333707], [1.568432, 4.254377, 29.583474], [1.567336, 4.255714, 36.842654], [4.243363, 3.80855, 22.958476], [4.249932, 3.790123, 30.234754], [4.248637, 3.794251, 37.495715], [4.192061, 3.867803, 0.215636], [0.454235, 0.102737, 24.479932], [0.462315, 0.127928, 31.724659], [0.464452, 0.133658, 38.982259], [2.228336, 2.819361, 24.471594], [2.219185, 2.809428, 31.724659], [2.217039, 2.815156, 38.982278], [1.108873, 1.575589, 26.599966], [1.113068, 1.572877, 33.865844], [1.108378, 1.58427, 41.124555], [3.793102, 1.10838, 25.947456], [3.794568, 1.108623, 33.214565], [3.788262, 1.110558, 40.474235], [1.56897, 4.253624, 26.61333], [1.568432, 4.254377, 33.865844], [1.573076, 4.265768, 41.124553], [4.250334, 3.78662, 25.959486], [4.249932, 3.790123, 33.214565], [4.256214, 3.792085, 40.474214], [4.966987, 5.353166, 20.815008], [4.898858, 5.235939, 28.095313], [4.900685, 5.235072, 35.35575], [4.927506, 5.257182, 42.592536], [3.144201, 2.550945, 28.09495], [3.143815, 2.553572, 35.35575], [3.11698, 2.575697, 42.592515], [0.0306, -0.022825, 22.657279], [0.0, 0.0, 29.909114], [0.000902, 0.002877, 37.168904], [2.676531, 2.668212, 22.660525], [2.6815, 2.6815, 29.909114], [2.680589, 2.684385, 37.1689], [2.70971, 2.722875, -0.017229], [-0.001754, -0.008441, 26.283538], [0.0, 0.0, 33.540204], [0.007707, 0.005795, 40.79306], [2.682924, 2.690363, 26.282522], [2.6815, 2.6815, 33.540204], [2.673766, 2.687309, 40.793049], [2.723875, 5.106336, 24.441591], [2.722944, 5.090089, 31.724659], [2.725694, 5.09409, 38.985036], [5.324218, 2.401003, 24.481251], [5.321556, 2.408589, 31.724659], [5.318799, 2.412596, 38.985044], [2.66916, 0.20054, 20.777266], [2.639131, 0.273716, 28.092987], [2.640056, 0.272911, 35.35575], [2.650001, 0.273164, 42.621264], [0.041913, 2.953598, 28.097177], [0.041444, 2.954411, 35.35575], [0.031513, 2.95467, 42.621272]]}}, "run_times": ["r²SCAN relaxation of a strained layer in the DFT code, 4 runs (20 atoms): 16 to 41 s each on 16 vCPUs (AMD EPYC).", "r²SCAN bands and permittivity of a strained layer in the DFT code, 2 runs (20 atoms): 49 to 68 s each on 16 vCPUs (AMD EPYC, Intel Xeon).", "r²SCAN, HSE06, dielectric-dependent hybrid and spin–orbit levels of a strained layer in the DFT code, 2 runs (20 atoms): 58 to 105 s each on 16 vCPUs (AMD EPYC).", "r²SCAN relaxation of the superlattice (120 atoms): 143 s on 16 vCPUs (Intel Xeon)."]}